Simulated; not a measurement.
{"formula": "ScAlTeO6", "space_group": "P-31c", "property": "point defect", "of": {"defect": "Si on Al's site"}, "method": {"name": "HSE06 supercell at one k-point, with the atoms held where r²SCAN left them after a search in PBEsol, and corrected for its size", "program": "VASP 6.6.1, with our DFT code for the band gap and the permittivities, and pydefect 0.10.1 for the correction"}, "notes": ["Charges from +1 to −1 were calculated, in a supercell of 72 atoms whose images lie 9.9 Å apart. There, at one mean-value k-point, away from Γ, VASP relaxed ten defect structures with PBEsol, and then, with r²SCAN, the best at each charge that the defect held. A relaxation stops, often at its first step in the second functional, once it is predicted to gain under 4 meV more in the first or 8 meV in the second, and that gain is counted. One that runs out of steps may have up to 50 meV left. The size correction (after Kumagai and Oba) uses a static permittivity of 13.3 to 13.4 by axis.", "VASP then ran HSE06 on three of the defect's structures and on the perfect cell, with the atoms held. Those are the states that were stable in r²SCAN or might become so, and the hybrid hasn't tested any other charge. The valence-band top is the perfect cell's highest level, moved by r²SCAN's step from its k-point to the true top, and the gap of 5.3 eV is HSE06's by our DFT code. These values leave out spin–orbit coupling, which hardly changes the ground state's gap.", "Only the nearest neighbours are listed, so longer bonds may be left out.", "The remaining notes are on the crystal's structure and ground state.", "The gap in r²SCAN is typically 20 to 30% too narrow, by our tests."], "caution": "Some of these results are doubtful; see the notes after them.", "values": {"host_band_gap_eV": 5.29, "stable_charges": null, "transition_levels": [{"charges": "+1/-1", "above_valence_band_eV": null, "below_conduction_band_eV": null}]}, "structure": {"cell": {"a": 4.957, "c": 9.149}, "sites": [["Sc", "2b", 0, 0, 0], ["Al", "2c", "1/3", "2/3", 0.25], ["Te", "2d", "2/3", "1/3", 0.25], ["O", "12i", 0.0026, 0.355, 0.1361]], "relaxed_in": "r²SCAN", "starting_structure": "a calculated one from the Alexandria database"}, "ground_state": {"method": "r²SCAN", "program": "our DFT code", "energy_above_hull_meV_per_atom": 24, "magnetic_order": "none"}, "notes_on_the_results": {"notes": ["The study in r²SCAN has these doubts. At a charge of −1, but for the move of the conduction-band bottom to HSE06's, electrons are bound hardly more deeply than in the perfect crystal, if at all, and may lie on the host. So that charge isn't counted. Whether a charge more negative than +1 is stable isn't known, since that turns on an energy that this method can't give. The hybrid ran only on its structures, so a level beside a charge of −1 isn't settled here either.", "As the Fermi level rises through the gap, the defect's charge seems to go from +1 to −1. (+1/−1) isn't settled, and came out 4.16 eV above the valence-band top and 1.13 eV below the conduction-band bottom. It takes more than one electron at once (negative U), and there the charge 0 lies 0.22 eV higher.", "Counting from the valence-band top, the study from r²SCAN's energies, in the same gap, has (+1/−1) at 4.18 eV. Not all of that study's levels are settled.", "At a charge of +1, it has 6 O at 1.81 Å, where Al had 6 O at 1.90 Å. At a charge of −1, it has 6 O at 1.74 to 1.84 Å, where Al had 6 O at 1.90 Å.", "HSE06 often makes so wide a gap too narrow, by a few tenths of an eV or, in the widest, by over 2 eV, so levels may lie further from one edge or both than is given, and one just inside the true gap may be missed."], "on_the_method": {"known_error": "Twenty donors' levels were 0.13 eV from measured ones on average, but the eight deeper than 0.1 eV were 0.3 off and the worst 1.2."}}, "run_times": {"this_property": ["Our DFT code, r²SCAN single point (18 atoms, 75 k-points): 7 s on 4 vCPUs (AMD EPYC).", "Our DFT code, HSE06 single point with band energies (18 atoms, 32 k-points, bands at 3 k-points): 35 s on 16 vCPUs (AMD EPYC).", "Our DFT code, r²SCAN single point with band energies (18 atoms, 144 k-points, bands at 4 k-points): 12 s on 4 vCPUs (AMD EPYC).", "Our DFT code, r²SCAN DFPT Γ-point phonons, permittivity and Born charges with their ground state (18 atoms, 75 k-points, further k-points of its own for the field's response): 35 s on 16 vCPUs (AMD EPYC).", "pydefect, finite-size charge corrections, 11 runs: 2 to 3 s each on 4 vCPUs (AMD EPYC), summing to 23 s.", "Its runs, timed or not, include those on the perfect crystal, and the semilocal search for the defect's structures."]}}